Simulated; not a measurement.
{"formula": "Ti3O", "space_group": "P312", "property": "phonon spectrum", "method": {"name": "harmonic phonons by finite displacements in r²SCAN", "program": "The DFT code for the forces and phonopy 4.13 for the interpolation, with our own scripts for the force constants and sums", "known_error": "In our tests on crystals that r²SCAN makes metals without moments, the entropy at 298 K was typically 2% from the measured one and at worst 13% too low (13 crystals), the highest optical frequency at Γ, without any longitudinal shift, typically 4% and at worst 14% (14), and the zone's boundary wasn't tested."}, "notes": ["The force constants are from frozen waves at 4 distinct wavevectors, on a superlattice that is at least 10 Å across. One 10.5 Å across wasn't run, since it might have passed our limits on one calculation's memory, time or number of runs.", "The electrons are smeared by 0.15 eV, which weakens any anomaly that comes from the Fermi surface.", "The sums over the modes are given whether or not the crystal survives to each temperature, and leave out anharmonicity, thermal expansion and the electrons' part.", "The k-points can move a metal's low modes far: in our tests a denser mesh raised one by half in one metal, and made a large imaginary one real in another.", "An instability that the Fermi surface causes between the calculated wavevectors could be missed, as could a weak one to a uniform strain.", "The Debye temperature is that of a Debye spectrum with the same mean frequency, and can lie far from the usual one, which rests on the sound waves.", "The dispersion's lines are in the reciprocal axes of the conventional cell, and run from Γ up to the wave that doubles the primitive cell. A point with * is interpolated, which is least sure for the lowest branches, and can make a real mode imaginary.", "The remaining notes are on the crystal's structure and ground state.", "A real form can lie above another if it is made at high pressure or temperature. DFT can also misrank two forms, as r²SCAN puts rutile above anatase, and hcp Co above bcc."], "caution": "The crystal's structure or ground state is in some doubt; see the notes after the results.", "structure": {"cell": {"a": 5.131, "c": 14.221}, "sites": [["Ti", "6l", 0.0066, 0.3339, 0.9117], ["Ti", "6l", 0.3334, 0.0052, 0.5787], ["Ti", "6l", 0.3338, 0.0062, 0.2447], ["O", "1a", 0, 0, 0], ["O", "1c", "1/3", "2/3", 0], ["O", "2g", 0, 0, 0.3332], ["O", "2i", "2/3", "1/3", 0.3331]], "relaxed_in": "r²SCAN", "starting_structure": "a calculated one from the Materials Project"}, "values": {"has_imaginary_modes": false, "highest_frequency_cm-1": 494, "optical_frequencies_at_gamma_cm-1": [97, 97, 101, 101, 152, 152, 154, 154, 169, 169, 181, 181, 203, 203, 204, 204, 211, 211, 214, 214, 219, 219, 221, 221, 262, 267, 267, 269, 271, 278, 278, 280, 282, 282, 283, 288, 288, 289, 290, 290, 291, 291, 298, 307, 314, 316, 326, 327, 365, 370, 376, 452, 452, 453, 453, 457, 457, 457, 457, 461, 466, 466, 466, 466, 470, 470, 483, 492, 493], "frequencies_at_zone_boundary_cm-1": {"A": [51, 51, 53, 53, 96, 96, 125, 125, 147, 147, 153, 153, 170, 170, 203, 203, 206, 206, 211, 211, 215, 215, 217, 217, 221, 221, 234, 258, 264, 269, 269, 269, 271, 271, 278, 279, 284, 284, 287, 287, 288, 292, 292, 293, 293, 300, 307, 313, 317, 323, 328, 364, 373, 374, 451, 451, 453, 453, 457, 457, 457, 457, 461, 466, 466, 466, 466, 470, 470, 487, 488, 494], "M": [123, 134, 134, 145, 147, 158, 163, 171, 176, 181, 185, 188, 192, 194, 203, 206, 208, 210, 210, 212, 215, 220, 226, 226, 230, 234, 242, 243, 245, 248, 250, 255, 258, 259, 260, 261, 265, 266, 272, 275, 276, 285, 294, 295, 298, 299, 305, 305, 307, 310, 312, 345, 346, 350, 441, 444, 447, 450, 451, 452, 453, 455, 456, 459, 459, 463, 473, 473, 476, 476, 477, 482], "L": [125, 126, 140, 146, 147, 152, 159, 176, 178, 181, 186, 187, 192, 198, 201, 202, 205, 209, 210, 215, 216, 221, 223, 227, 230, 238, 240, 245, 247, 249, 250, 250, 255, 260, 260, 266, 266, 268, 270, 275, 278, 282, 290, 295, 301, 302, 302, 307, 309, 309, 312, 344, 346, 352, 442, 443, 447, 450, 451, 451, 452, 455, 456, 459, 459, 463, 472, 474, 475, 476, 477, 482]}, "dispersion_cm-1": {"(ζ, 0, 0)": {"ζ = 0": [0, 0, 0, 97, 97, 101, 101, 152, 152, 154, 154, 169, 169, 181, 181, 203, 203, 204, 204, 211, 211, 214, 214, 219, 219, 221, 221, 262, 267, 267, 269, 271, 278, 278, 280, 282, 282, 283, 288, 288, 289, 290, 290, 291, 291, 298, 307, 314, 316, 326, 327, 365, 370, 376, 452, 452, 453, 453, 457, 457, 457, 457, 461, 466, 466, 467, 467, 470, 470, 483, 492, 493], "ζ = 1/4*": [69, 84, 112, 117, 123, 131, 134, 166, 173, 177, 178, 185, 187, 193, 195, 198, 200, 203, 209, 209, 212, 215, 218, 219, 220, 223, 227, 236, 247, 249, 259, 262, 266, 269, 270, 274, 274, 279, 281, 281, 283, 288, 289, 297, 298, 311, 312, 313, 316, 320, 320, 354, 358, 362, 444, 446, 449, 451, 451, 455, 457, 458, 461, 463, 464, 467, 467, 468, 472, 482, 485, 488], "ζ = 1/2": [123, 134, 134, 145, 147, 158, 163, 171, 176, 181, 185, 188, 192, 194, 203, 206, 208, 210, 210, 212, 215, 220, 226, 226, 230, 234, 242, 243, 245, 248, 250, 255, 258, 259, 260, 261, 265, 266, 272, 275, 276, 285, 294, 295, 298, 299, 305, 305, 307, 310, 312, 345, 346, 350, 441, 444, 447, 450, 451, 452, 453, 455, 456, 459, 459, 463, 473, 473, 476, 476, 477, 482]}, "(ζ, ζ, 0)": {"ζ = 0": [0, 0, 0, 97, 97, 101, 101, 152, 152, 154, 154, 169, 169, 181, 181, 203, 203, 204, 204, 211, 211, 214, 214, 219, 219, 221, 221, 262, 267, 267, 269, 271, 278, 278, 280, 282, 282, 283, 288, 288, 289, 290, 290, 291, 291, 298, 307, 314, 316, 326, 327, 365, 370, 376, 452, 452, 453, 453, 457, 457, 457, 457, 461, 466, 466, 467, 467, 470, 470, 483, 492, 493], "ζ = 1/3*": [128, 136, 143, 147, 157, 164, 178, 178, 181, 181, 181, 185, 188, 188, 203, 204, 206, 210, 215, 219, 222, 222, 228, 230, 232, 236, 236, 242, 246, 249, 251, 252, 252, 254, 257, 258, 261, 266, 266, 279, 287, 288, 291, 294, 296, 300, 300, 302, 320, 321, 323, 328, 329, 338, 444, 447, 447, 448, 448, 450, 451, 453, 453, 461, 462, 466, 470, 471, 474, 475, 476, 480], "ζ = 1/2": [123, 134, 134, 145, 147, 158, 163, 171, 176, 181, 185, 188, 192, 194, 203, 206, 208, 210, 210, 212, 215, 220, 226, 226, 230, 234, 242, 243, 245, 248, 250, 255, 258, 259, 260, 261, 265, 266, 272, 275, 276, 285, 294, 295, 298, 299, 305, 305, 307, 310, 312, 345, 346, 350, 441, 444, 447, 450, 451, 452, 453, 455, 456, 459, 459, 463, 473, 473, 476, 476, 477, 482]}, "(0, 0, ζ)": {"ζ = 0": [0, 0, 0, 97, 97, 101, 101, 152, 152, 154, 154, 169, 169, 181, 181, 203, 203, 204, 204, 211, 211, 214, 214, 219, 219, 221, 221, 262, 267, 267, 269, 271, 278, 278, 280, 282, 282, 283, 288, 288, 289, 290, 290, 291, 291, 298, 307, 314, 316, 326, 327, 365, 370, 376, 452, 452, 453, 453, 457, 457, 457, 457, 461, 466, 466, 467, 467, 470, 470, 483, 492, 493], "ζ = 1/4*": [26, 26, 48, 76, 77, 117, 117, 140, 150, 151, 153, 154, 168, 170, 202, 204, 204, 206, 210, 213, 213, 215, 216, 218, 218, 220, 221, 263, 265, 267, 268, 273, 274, 275, 275, 283, 283, 284, 287, 287, 288, 291, 291, 292, 292, 299, 306, 314, 316, 325, 327, 365, 371, 375, 452, 452, 453, 453, 457, 457, 457, 457, 461, 466, 466, 466, 467, 470, 470, 484, 491, 494], "ζ = 1/2": [51, 51, 53, 53, 96, 96, 125, 125, 147, 147, 153, 153, 170, 170, 203, 203, 206, 206, 211, 211, 215, 215, 217, 217, 221, 221, 234, 258, 264, 269, 269, 269, 271, 271, 278, 279, 284, 284, 287, 287, 288, 292, 292, 293, 293, 300, 307, 313, 317, 323, 328, 364, 373, 374, 451, 451, 453, 453, 457, 457, 457, 457, 461, 466, 466, 466, 466, 470, 470, 487, 488, 494]}}, "density_of_states": {"bin_width_cm-1": 25, "percent_of_modes": [0, 0, 0, 1, 2, 4, 5, 8, 13, 8, 11, 10, 8, 2, 2, 0, 0, 5, 16, 4]}, "mean_frequency_cm-1": 292, "mean_frequency_by_element_cm-1": {"Ti": 245, "O": 433}, "debye_temperature_of_the_mean_frequency_K": 560, "widest_gap_cm-1": 65, "branch_groups": [{"branches": 54, "range_cm-1": [0, 376], "kinetic_energy_percent": {"Ti": 96}}, {"branches": 18, "range_cm-1": [441, 494], "kinetic_energy_percent": {"O": 88, "Ti": 12}}], "zero_point_energy_meV_per_atom": 54.3, "vibrational_free_energy_meV_per_atom": {"50 K": 54, "100 K": 53, "200 K": 45, "298 K": 27, "600 K": -64, "1000 K": -243}, "vibrational_entropy_J_per_K_mol_atoms": {"50 K": 0.6, "100 K": 3.8, "200 K": 12.9, "298 K": 20.6, "600 K": 36.4, "1000 K": 48.8}, "isochoric_heat_capacity_J_per_K_mol_atoms": {"50 K": 1.9, "100 K": 8.5, "200 K": 17.4, "298 K": 20.9, "600 K": 23.8, "1000 K": 24.5}, "isochoric_specific_heat_at_298_K_J_per_g_K": 0.524, "mean_on_site_force_constant_N_per_m": {"Ti": 186, "O": 183}, "rms_displacement_along_one_axis_at_298_K_Å": {"Ti": 0.064, "O": 0.067}, "rms_displacement_along_one_axis_at_0_K_Å": {"Ti": 0.04, "O": 0.052}, "rms_displacement_by_axis_at_298_K_Å": {"Ti": {"c": 0.062, "perpendicular to c": 0.065}, "O": {"c": 0.065, "perpendicular to c": 0.069}}}, "ground_state": {"method": "r²SCAN", "program": "dft", "energy_above_hull_meV_per_atom": 10, "magnetic_order": "none"}, "notes_on_the_results": {"notes": ["The zone's boundary is listed only where a wave doubles the cell. The softest mode there has 90% of its kinetic energy on Ti, and moves the atoms mostly perpendicular to c.", "The remaining notes are on the crystal's structure and ground state.", "The crystal lies 10 meV per atom above another structure of this formula, one from our own calculations in space group Cmmm."]}, "run_times": {"this_property": ["r²SCAN single point, 114 runs: from 32 s (24 atoms, 384 k-points) to 7.1 min (48 atoms, 192 k-points) on 16 vCPUs, summing to 6.4 h.", "phonopy, phonon spectrum and thermal properties from given force constants (24 atoms): 3 s on 4 vCPUs (Intel Xeon).", "phonopy, phonon density of states from given force constants (24 atoms): 2 s on 4 vCPUs (Intel Xeon).", "phonopy, phonon dispersion from given force constants (24 atoms): 2 s on 4 vCPUs (Intel Xeon).", "Together these used 103 vCPU-hours."]}}